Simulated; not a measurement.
{"formula": "La3RhO6", "space_group": "R-3", "property": "surface energy and band edges", "of": {"face": "(2 1 -3 4)", "termination": "La3RhO6, with La3RhO6 at 2.05 Å beneath it as cut"}, "method": {"name": "r²SCAN on a slab, with HSE06 for the band edges that are marked so", "program": "dft", "known_error": "In our tests on ten faces, ionisation energies were on average 0.4 eV off in HSE06 and 0.8 in r²SCAN, and up to 1.1 and 1.7 too low (MgO), and seven faces' affinities 0.3 and 0.4 eV off on average, and up to 0.9 and 1.2; the surface energy is untested."}, "notes": ["The band edges are the crystal's own, and leave out the face's states in the gap.", "The cut breaks 14.5 La–O (2.37 to 2.95 Å) and 2.6 Rh–O (2.09 to 2.13 Å) bonds per nm², for the two new faces together.", "The slab is bare and stoichiometric. A learned potential (PET-OMat) chose its cut and starting positions, from which r²SCAN relaxed it, with its middle held. A reconstruction may have been missed.", "The remaining notes are on the crystal's structure and ground state.", "In our tests on compounds of Rh, Ir, Pd, Pt or Au with oxygen or a halogen, the gap in r²SCAN was typically 30 to 50% narrower than HSE06's, which may itself be too wide."], "values": {"surface_energy_J_per_m2": 1.04, "ionisation_energy_eV": 3.26, "electron_affinity_eV": 1.54, "ionisation_energy_hse06_eV": 4.19, "electron_affinity_hse06_eV": 0.92, "gap_at_face_eV": 0.28, "filled_surface_states_above_valence_top_eV": 0.34, "empty_surface_states_below_conduction_bottom_eV": 1.1, "tensile_surface_stress_averaged_over_directions_N_per_m": 0.4, "outer_atoms_move_out_from_slab_middle_A": {"O": {"least": -0.34, "greatest": 0.18}, "La": {"least": -0.15, "greatest": 0.02}, "Rh": {"least": -0.32, "greatest": -0.13}}}, "structure": {"cell": {"a": 10.173, "c": 10.376}, "sites": [["La", "18f", 0.0477, 0.2686, 0.1805], ["Rh", "3a", 0, 0, 0], ["Rh", "3b", 0, 0, 0.5], ["O", "18f", 0.0308, 0.194, 0.904], ["O", "18f", 0.0394, 0.1989, 0.3992]], "relaxed_in": "r²SCAN", "starting_structure": "a calculated one from the Alexandria database", "slab": {"atoms": 160, "thickness_A": 16.4, "surface_cell": {"a": 6.82, "b": 22.28, "gamma": 86.0}}}, "ground_state": {"method": "r²SCAN", "program": "dft", "energy_above_hull_meV_per_atom": 61, "magnetic_order": "none"}, "run_times": {"this_property": ["The learned potential PET-OMat, first guess at the structure, which DFT may not use (20 atoms): 9 s on 4 vCPUs (AMD EPYC).", "The learned potential PET-OMat, screening and relaxations of candidate slabs, 4 runs (at most 128 atoms): from 2.2 min (1 face) to 6.0 min (15 faces) on 16 vCPUs, summing to 13 min.", "r²SCAN relaxation in a fixed cell, 8 runs (cell with vacuum): from 78 s (100 atoms, 3 k-points, 9 steps) to 15 min (160 atoms, 12 k-points, 6 steps) on 16 vCPUs, summing to 39 min.", "r²SCAN single point, 12 runs: from 10 s (40 atoms, 24 k-points) to 5.7 min (160 atoms, 24 k-points, cell with vacuum) on 16 vCPUs, summing to 30 min.", "r²SCAN single point (20 atoms, 108 k-points): 69 s on 4 vCPUs (Intel Xeon).", "r²SCAN single point (20 atoms, 768 k-points): 5 s on one H100 GPU.", "r²SCAN single point (40 atoms, 320 k-points): 85 s on 16 vCPUs (AMD EPYC).", "r²SCAN single point with band energies, 3 runs (cell with vacuum): from 5.3 min (180 atoms, 6 k-points, bands at 14 k-points) to 9.0 min (120 atoms, 32 k-points, bands at 17 k-points) on 16 vCPUs, summing to 21 min.", "r²SCAN single point with band energies, 2 runs (20 atoms, bands at 1 k-point): 8 s (3×3×3 k-mesh) and 12 s (54 k-points) on 4 vCPUs (AMD EPYC).", "HSE06 single point with band energies (20 atoms, 54 k-points, bands at 2 k-points): 25 s on 16 vCPUs (AMD EPYC).", "HSE06 single point, 3 runs (cell with vacuum): from 6.1 min (80 atoms, 6 k-points) to 13 min (120 atoms, 4 k-points) on 16 vCPUs (AMD EPYC), summing to 25 min.", "Together these used 35 vCPU-hours and 5 s of an H100.", "These runs were for 4 cuts of its faces together."]}}